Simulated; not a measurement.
{"formula": "ScPS4", "space_group": "P-1", "property": "lattice thermal conductivity", "of": {"temperature_K": 600}, "method": {"name": "the phonons' Boltzmann equation with three-phonon, four-phonon and isotope scattering, and wave-like tunnelling between branches, on forces from r²SCAN+rVV10", "program": "The DFT code, phono3py 4.13 and FourPhonon 1.3, with our own scripts for the force constants", "known_error": "In our test of r²SCAN+rVV10 near 300 K on 14 crystals of layers or chains, and none of molecules, it was typically a factor of 1.4 from the measured value, and mostly too high."}, "notes": ["The crystal is taken as perfectly ordered, and any mixing of its elements on one kind of site, as in a solid solution, would usually lower the conductivity, and greatly if their masses differ widely.", "The conductivity is a mean over directions, for the perfect lattice as it is at 0 K, whether or not that survives to this temperature.", "The force constants were fitted to the forces in 142 randomly displaced supercells, with Born charges found by perturbation theory with r²SCAN.", "Across weak bonds the value is the least sure: in three layered crystals, other random supercells moved it by 11 to 24%, and the ratio of the best direction to the worst by up to 37%.", "The strongest bonds set the cubic forces' share, which says little of a loosely held atom.", "The carriers' medians are weighted by the heat that each mode carries, and that of the free path needn't be the product of the other two. These medians follow whichever modes still carry the heat, so more scattering can raise them.", "The carriers' speed along a direction is only its part that way, and the figures that name no direction are of the mean.", "Branches are counted from the lowest at each wavevector.", "The phonons' mesh has 729 wavevectors, and a listed mode's share of the heat is that of all its equivalent wavevectors together. The modes nearest Γ also stand for the longer waves that the mesh misses, so their shares, and those of the lowest frequencies, depend on the mesh.", "Tunnelling between branches is in the conductivity, and is left out of the shares of the heat and of the medians.", "The grains' walls are taken to scatter every phonon. The values by axis within one grain have the bulk crystal's tunnelling.", "An element's sites are numbered in the order in which the structure lists them.", "Wavevectors q are in the reciprocal axes of the conventional cell.", "The remaining notes are on the crystal's structure and ground state.", "The gap in r²SCAN+rVV10 is typically 20 to 30% too narrow, by our tests."], "values": {"conductivity_W_per_m_K": 1.7, "conductivity_by_axis_W_per_m_K": {"a": 2.7, "b": 1.8, "c": 0.64}, "principal_conductivities_W_per_m_K": [0.63, 1.8, 2.8], "isotopically_pure_conductivity_W_per_m_K": 1.7, "conductivity_in_100_nm_grains_W_per_m_K": 1.4, "conductivity_by_axis_within_one_100_nm_grain_W_per_m_K": {"a": 2.3, "b": 1.5, "c": 0.49}, "frequency_below_which_heat_is_carried_in_100_nm_grains_cm-1": {"50%": 50, "90%": 150}, "percent_of_heat_by_the_lowest_three_branches_in_100_nm_grains": 81, "lattice_thermal_diffusivity_mm2_per_s": 0.97, "isochoric_heat_capacity_MJ_per_m3_K": 1.8, "heat_carriers": {"median_free_path_nm": 16, "median_speed_km_per_s": 2.6, "median_lifetime_ps": 5.5, "percent_of_heat_capacity_that_carries_half_the_heat": 1.0}, "heat_carriers_along_the_best_direction": {"median_speed_km_per_s": 2.5, "median_lifetime_ps": 5.1, "percent_of_heat_capacity_that_carries_half_the_heat": 0.61}, "heat_carriers_along_the_worst_direction": {"median_speed_km_per_s": 1.5, "median_lifetime_ps": 11, "percent_of_heat_capacity_that_carries_half_the_heat": 0.16}, "frequency_below_which_heat_is_carried_cm-1": {"50%": 43, "90%": 132}, "percent_of_heat_by_frequency_cm-1": {"0 to 25": 15, "25 to 50": 42, "50 to 75": 23, "75 to 100": 6, "100 to 125": 3, "125 to 150": 3, "150 to 175": 2, "175 to 200": 1, "200 to 225": 1, "over 225": 4}, "percent_of_heat_by_branch": {"1": 24, "2": 29, "3": 31, "4": 2, "5": 2, "6": 1, "7 to 36": 11}, "modes_that_carry_the_most_heat": [{"branch": 3, "at": "q = (1/9, 0, 0)", "equivalent_wavevectors": 2, "frequency_cm-1": 37, "speed_km_per_s": 6.1, "lifetime_ps": 14, "percent_of_heat": 2.9}, {"branch": 3, "at": "q = (1/9, 0, 1/9)", "equivalent_wavevectors": 2, "frequency_cm-1": 36, "speed_km_per_s": 5.6, "lifetime_ps": 14, "percent_of_heat": 2.0}, {"branch": 3, "at": "q = (1/9, 0, −1/9)", "equivalent_wavevectors": 2, "frequency_cm-1": 42, "speed_km_per_s": 5.8, "lifetime_ps": 11, "percent_of_heat": 1.6}, {"branch": 3, "at": "q = (0, 1/9, 0)", "equivalent_wavevectors": 2, "frequency_cm-1": 30, "speed_km_per_s": 4.9, "lifetime_ps": 12, "percent_of_heat": 1.6}, {"branch": 2, "at": "q = (0, 1/9, 0)", "equivalent_wavevectors": 2, "frequency_cm-1": 16, "speed_km_per_s": 3.6, "lifetime_ps": 21, "percent_of_heat": 1.5}, {"branch": 3, "at": "q = (0, 0, 1/9)", "equivalent_wavevectors": 2, "frequency_cm-1": 18, "speed_km_per_s": 3.2, "lifetime_ps": 29, "percent_of_heat": 1.5}, {"branch": 3, "at": "q = (0, 1/9, 1/9)", "equivalent_wavevectors": 2, "frequency_cm-1": 31, "speed_km_per_s": 4.5, "lifetime_ps": 15, "percent_of_heat": 1.5}, {"branch": 2, "at": "q = (0, 0, 1/9)", "equivalent_wavevectors": 2, "frequency_cm-1": 11, "speed_km_per_s": 2.3, "lifetime_ps": 47, "percent_of_heat": 1.2}], "heat_capacity_weighted_anharmonic_linewidth_percent_of_frequency": 3.9, "cubic_forces_at_classical_thermal_displacements_percent_of_harmonic": 23, "four_phonon_percent_of_heat_carrying_phonons_scattering": 12, "tunnelling_percent_of_conductivity": 14}, "structure": {"cell": {"a": 6.199, "b": 6.452, "c": 6.679, "alpha": 85.72, "beta": 88.61, "gamma": 81.59}, "sites": [["Sc", "2i", 0.2055, 0.1967, 0.0648], ["P", "2i", 0.3095, 0.7653, 0.8086], ["S", "2i", 0.0836, 0.0285, 0.745], ["S", "2i", 0.1162, 0.5366, 0.7827], ["S", "2i", 0.403, 0.7817, 0.0998], ["S", "2i", 0.4229, 0.2612, 0.3677]], "relaxed_in": "r²SCAN+rVV10", "starting_structure": "a calculated one from the Materials Project"}, "ground_state": {"method": "r²SCAN+rVV10", "program": "dft", "energy_above_hull_meV_per_atom": 0, "magnetic_order": "none"}, "notes_on_the_results": {"notes": ["The direction of the lowest principal value lies 2° from the normal to a and b.", "The conductivity would be 13% higher without four-phonon scattering, and 1% lower in the relaxation-time approximation.", "Our own correction for the longest sound waves, which phono3py's mesh samples poorly, gives 10% of the conductivity.", "Tunnelling isn't calculated again for the mean values without four-phonon scattering, with one isotope of each element and in grains, but is held at 0.24 W/(m K).", "By the fitted force constants, the lowest optical mode at Γ is 98 cm⁻¹, with 70% of its kinetic energy on S (37% on S4 and 14% on S1), 16% on P and 14% on Sc; and the lowest mode of the waves that double the cell, at q = (0, 0, 1/2), is 26 cm⁻¹, with 60% of its kinetic energy on S (17% on S2 and 16% on S3), 25% on Sc and 15% on P. Under 40 cm⁻¹ the fit can be off by tens of cm⁻¹, and can hide a weak instability.", "A separate calculation of its harmonic spectrum, by frozen waves, found no imaginary mode at its own wavevectors."]}, "run_times": {"this_property": ["Drawing of randomly displaced supercells: 2 s on 4 vCPUs (AMD EPYC).", "r²SCAN+rVV10 single point, 146 runs: from 7 s (36 atoms, 2×2×2 k-mesh) to 19 s (60 atoms, 12 k-points) on 16 vCPUs, summing to 28 min.", "r²SCAN DFPT permittivity and Born charges with their ground state (12 atoms, 60 k-points, further k-points of its own for the field's response): 40 s on 16 vCPUs (AMD EPYC).", "phono3py and FourPhonon, phonon Boltzmann transport with three-phonon scattering and randomly sampled four-phonon processes, after a fit of force constants to given forces (12 atoms, 729 three-phonon q-points): 9.7 min on 16 vCPUs (AMD EPYC).", "Together these used 10 vCPU-hours."]}}